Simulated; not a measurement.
{"formula": "BaMn2O4(O2)2", "space_group": "Fddd", "property": "infrared spectrum", "method": {"name": "r²SCAN, from the harmonic vibrations at Γ and the Born charges, with those charges from Berry phases, and with the electronic permittivity in HSE06", "program": "dft", "known_error": "In our tests of r²SCAN on 200 measured infrared and Raman lines of 41 crystals, half of the frequencies were within 1.6% and nine in ten within 7%, soft ones worst, but no intensity was compared with a measurement; none of those tests was on a magnet."}, "notes": ["In our tests HSE06's electronic permittivity was 5% below the measured one in MnO, and 7 to 25% below PBEsol+U's in four oxides.", "By symmetry, the optical modes are 7Ag + 9B1g + 8B2g + 9B3g, seen in Raman spectra alone; 8B1u + 7B2u + 8B3u, seen in infrared spectra alone; and 7Au, seen in neither.", "Only a few kinds of bond are examined in naming a mode's motion, so it may also stretch others.", "The magnetic order has less symmetry than the atoms, and the modes are averaged over its domains, so any splitting that it causes is left out.", "The lines are at their harmonic, transverse frequencies. Stability away from Γ wasn't calculated. Intensities are areas, averaged over directions and for a mole of the formula as it's written. A relative one has the largest as 100, and is null where symmetry forbids the line. Brackets give the direction of the field that is absorbed. Only the main shares of the kinetic energy are given.", "The remaining notes are on the crystal's structure and ground state.", "r²SCAN can choose the wrong magnetic order, or give one to a crystal that really has none."], "caution": "The crystal's structure or ground state is in some doubt; see the notes after the results.", "values": {"infrared_active_lines": 23, "strongest_line_cm-1": 435, "its_intensity_km_per_mol": 4615, "total_intensity_km_per_mol": 7141, "highest_polar_longitudinal_frequency_cm-1": 1150, "lines": [{"frequency_cm-1": 38, "symmetry": "B2g", "relative_intensity": null, "raman_active": true, "kinetic_energy": "Ba 50%, Mn 27%, O 22%"}, {"frequency_cm-1": 52, "symmetry": "B3g", "relative_intensity": null, "raman_active": true, "kinetic_energy": "O 87%", "motion": "shifts O₂ groups"}, {"frequency_cm-1": 54, "symmetry": "B1g", "relative_intensity": null, "raman_active": true, "kinetic_energy": "Ba 68%, Mn 17%"}, {"frequency_cm-1": 64, "symmetry": "B3g", "relative_intensity": null, "raman_active": true, "kinetic_energy": "O 52%, Mn 46%"}, {"frequency_cm-1": 78, "symmetry": "B1u (∥ c)", "relative_intensity": 2, "raman_active": false, "kinetic_energy": "Ba 63%, O 21%, Mn 16%"}, {"frequency_cm-1": 81, "symmetry": "B1g", "relative_intensity": null, "raman_active": true, "kinetic_energy": "O 37%, Ba 32%, Mn 32%"}, {"frequency_cm-1": 82, "symmetry": "B3u (∥ a)", "relative_intensity": 0, "raman_active": false, "kinetic_energy": "O 92%", "motion": "shifts O₂ groups"}, {"frequency_cm-1": 88, "symmetry": "B3g", "relative_intensity": null, "raman_active": true, "kinetic_energy": "Ba 85%"}, {"frequency_cm-1": 109, "symmetry": "B3u (∥ a)", "relative_intensity": 0, "raman_active": false, "kinetic_energy": "Ba 57%, O 26%, Mn 17%"}, {"frequency_cm-1": 129, "symmetry": "B2u (∥ b)", "relative_intensity": 4, "raman_active": false, "kinetic_energy": "Ba 60%, O 31%"}, {"frequency_cm-1": 139, "symmetry": "B2g", "relative_intensity": null, "raman_active": true, "kinetic_energy": "O 42%, Ba 41%, Mn 17%"}, {"frequency_cm-1": 185, "symmetry": "Au", "relative_intensity": null, "raman_active": false, "kinetic_energy": "Mn 63%, O 37%"}, {"frequency_cm-1": 189, "symmetry": "Ag", "relative_intensity": null, "raman_active": true, "kinetic_energy": "Mn 63%, O 37%"}, {"frequency_cm-1": 195, "symmetry": "B2g", "relative_intensity": null, "raman_active": true, "kinetic_energy": "O 82%"}, {"frequency_cm-1": 196, "symmetry": "B2u (∥ b)", "relative_intensity": 0, "raman_active": false, "kinetic_energy": "O 84%"}, {"frequency_cm-1": 203, "symmetry": "B3u (∥ a)", "relative_intensity": 0, "raman_active": false, "kinetic_energy": "Mn 62%, O 38%"}, {"frequency_cm-1": 204, "symmetry": "B3g", "relative_intensity": null, "raman_active": true, "kinetic_energy": "Mn 64%, O 36%"}, {"frequency_cm-1": 272, "symmetry": "B3u (∥ a)", "relative_intensity": 0, "raman_active": false, "kinetic_energy": "O 100%"}, {"frequency_cm-1": 282, "symmetry": "B2u (∥ b)", "relative_intensity": 0, "raman_active": false, "kinetic_energy": "O 100%", "motion": "shifts O₂ groups"}, {"frequency_cm-1": 282, "symmetry": "B2g", "relative_intensity": null, "raman_active": true, "kinetic_energy": "O 100%", "motion": "shifts O₂ groups"}, {"frequency_cm-1": 282, "symmetry": "B1u (∥ c)", "relative_intensity": 0, "raman_active": false, "kinetic_energy": "O 100%", "motion": "turns O₂ groups"}, {"frequency_cm-1": 285, "symmetry": "B1g", "relative_intensity": null, "raman_active": true, "kinetic_energy": "O 100%", "motion": "turns O₂ groups"}, {"frequency_cm-1": 288, "symmetry": "B3g", "relative_intensity": null, "raman_active": true, "kinetic_energy": "O 100%"}, {"frequency_cm-1": 292, "symmetry": "Au", "relative_intensity": null, "raman_active": false, "kinetic_energy": "O 100%"}, {"frequency_cm-1": 296, "symmetry": "B2g", "relative_intensity": null, "raman_active": true, "kinetic_energy": "O 90%"}, {"frequency_cm-1": 296, "symmetry": "Ag", "relative_intensity": null, "raman_active": true, "kinetic_energy": "O 96%"}, {"frequency_cm-1": 299, "symmetry": "B2u (∥ b)", "relative_intensity": 0, "raman_active": false, "kinetic_energy": "O 88%"}, {"frequency_cm-1": 337, "symmetry": "B1u (∥ c)", "relative_intensity": 2, "raman_active": false, "kinetic_energy": "Mn 53%, O 47%"}, {"frequency_cm-1": 341, "symmetry": "Au", "relative_intensity": null, "raman_active": false, "kinetic_energy": "O 66%, Mn 34%", "motion": "turns O₂ groups"}, {"frequency_cm-1": 341, "symmetry": "Ag", "relative_intensity": null, "raman_active": true, "kinetic_energy": "O 70%, Mn 30%", "motion": "turns O₂ groups"}, {"frequency_cm-1": 346, "symmetry": "B1g", "relative_intensity": null, "raman_active": true, "kinetic_energy": "Mn 52%, O 48%"}, {"frequency_cm-1": 352, "symmetry": "B3u (∥ a)", "relative_intensity": 0, "raman_active": false, "kinetic_energy": "O 55%, Mn 45%", "motion": "stretches Mn–O"}, {"frequency_cm-1": 355, "symmetry": "B3g", "relative_intensity": null, "raman_active": true, "kinetic_energy": "O 55%, Mn 45%", "motion": "stretches Mn–O"}, {"frequency_cm-1": 397, "symmetry": "B1u (∥ c)", "relative_intensity": 0, "raman_active": false, "kinetic_energy": "O 70%, Mn 30%"}, {"frequency_cm-1": 399, "symmetry": "B1g", "relative_intensity": null, "raman_active": true, "kinetic_energy": "O 72%, Mn 28%"}, {"frequency_cm-1": 411, "symmetry": "B1g", "relative_intensity": null, "raman_active": true, "kinetic_energy": "O 67%, Mn 33%", "motion": "shifts O₂ groups"}, {"frequency_cm-1": 415, "symmetry": "B1u (∥ c)", "relative_intensity": 0, "raman_active": false, "kinetic_energy": "O 68%, Mn 32%", "motion": "shifts O₂ groups"}, {"frequency_cm-1": 415, "symmetry": "Ag", "relative_intensity": null, "raman_active": true, "kinetic_energy": "O 100%", "motion": "shifts O₂ groups"}, {"frequency_cm-1": 415, "symmetry": "Au", "relative_intensity": null, "raman_active": false, "kinetic_energy": "O 100%", "motion": "shifts O₂ groups"}, {"frequency_cm-1": 432, "symmetry": "B3g", "relative_intensity": null, "raman_active": true, "kinetic_energy": "O 67%, Mn 33%", "motion": "stretches Mn–O"}, {"frequency_cm-1": 435, "symmetry": "B3u (∥ a)", "relative_intensity": 100, "raman_active": false, "kinetic_energy": "O 65%, Mn 34%", "motion": "stretches Mn–O"}, {"frequency_cm-1": 473, "symmetry": "Ag", "relative_intensity": null, "raman_active": true, "kinetic_energy": "O 97%", "motion": "stretches Mn–O"}, {"frequency_cm-1": 475, "symmetry": "Au", "relative_intensity": null, "raman_active": false, "kinetic_energy": "O 97%", "motion": "stretches Mn–O"}, {"frequency_cm-1": 506, "symmetry": "B1u (∥ c)", "relative_intensity": 0, "raman_active": false, "kinetic_energy": "O 98%", "motion": "stretches Mn–O"}, {"frequency_cm-1": 506, "symmetry": "B1g", "relative_intensity": null, "raman_active": true, "kinetic_energy": "O 98%", "motion": "stretches Mn–O"}, {"frequency_cm-1": 533, "symmetry": "B3u (∥ a)", "relative_intensity": 9, "raman_active": false, "kinetic_energy": "O 99%", "motion": "stretches Mn–O"}, {"frequency_cm-1": 542, "symmetry": "B3g", "relative_intensity": null, "raman_active": true, "kinetic_energy": "O 98%", "motion": "stretches Mn–O"}, {"frequency_cm-1": 570, "symmetry": "B2u (∥ b)", "relative_intensity": 0, "raman_active": false, "kinetic_energy": "O 100%", "motion": "turns O₂ groups"}, {"frequency_cm-1": 570, "symmetry": "B2g", "relative_intensity": null, "raman_active": true, "kinetic_energy": "O 100%", "motion": "turns O₂ groups"}, {"frequency_cm-1": 593, "symmetry": "B3g", "relative_intensity": null, "raman_active": true, "kinetic_energy": "O 92%", "motion": "turns O₂ groups"}, {"frequency_cm-1": 594, "symmetry": "B3u (∥ a)", "relative_intensity": 2, "raman_active": false, "kinetic_energy": "O 91%", "motion": "turns O₂ groups"}, {"frequency_cm-1": 602, "symmetry": "B2u (∥ b)", "relative_intensity": 3, "raman_active": false, "kinetic_energy": "O 92%", "motion": "stretches Mn–O"}, {"frequency_cm-1": 605, "symmetry": "B2g", "relative_intensity": null, "raman_active": true, "kinetic_energy": "O 95%", "motion": "stretches Mn–O"}, {"frequency_cm-1": 648, "symmetry": "B2u (∥ b)", "relative_intensity": 19, "raman_active": false, "kinetic_energy": "O 71%, Mn 29%", "motion": "stretches Mn–O"}, {"frequency_cm-1": 659, "symmetry": "B1u (∥ c)", "relative_intensity": 2, "raman_active": false, "kinetic_energy": "O 63%, Mn 37%", "motion": "stretches Mn–O"}, {"frequency_cm-1": 663, "symmetry": "Ag", "relative_intensity": null, "raman_active": true, "kinetic_energy": "O 100%", "motion": "stretches Mn–O"}, {"frequency_cm-1": 665, "symmetry": "B2g", "relative_intensity": null, "raman_active": true, "kinetic_energy": "O 68%, Mn 32%", "motion": "stretches Mn–O"}, {"frequency_cm-1": 669, "symmetry": "B1g", "relative_intensity": null, "raman_active": true, "kinetic_energy": "O 64%, Mn 36%", "motion": "stretches Mn–O"}, {"frequency_cm-1": 675, "symmetry": "Au", "relative_intensity": null, "raman_active": false, "kinetic_energy": "O 100%", "motion": "stretches Mn–O"}, {"frequency_cm-1": 1131, "symmetry": "B1u (∥ c)", "relative_intensity": 8, "raman_active": false, "kinetic_energy": "O 100%", "motion": "stretches O–O"}, {"frequency_cm-1": 1140, "symmetry": "Ag", "relative_intensity": null, "raman_active": true, "kinetic_energy": "O 100%", "motion": "stretches O–O"}, {"frequency_cm-1": 1141, "symmetry": "B1g", "relative_intensity": null, "raman_active": true, "kinetic_energy": "O 100%", "motion": "stretches O–O"}, {"frequency_cm-1": 1142, "symmetry": "Au", "relative_intensity": null, "raman_active": false, "kinetic_energy": "O 100%", "motion": "stretches O–O"}]}, "structure": {"origin_choice": 2, "cell": {"a": 5.327, "b": 14.167, "c": 15.655}, "sites": [["Ba", "8a", 0.125, 0.125, 0.125], ["Mn", "16f", 0.125, 0.379, 0.125], ["O", "32h", 0.0021, 0.1215, 0.4916], ["O", "32h", 0.1189, 0.0387, 0.8998]], "relaxed_in": "r²SCAN", "starting_structure": "a calculated one from the Open Quantum Materials Database"}, "ground_state": {"method": "r²SCAN", "program": "dft", "energy_above_hull_meV_per_atom": 161, "magnetic_order": "antiferromagnetic"}, "notes_on_the_results": {"notes": ["The Born charges, as means over directions and each element's atoms, are 3.14 for Ba, 3.37 for Mn and −1.23 for O. A line's dipole needn't follow from the mean Born charges, since their principal values run from 2.65 to 3.97 for Ba, from 1.01 to 6.94 for Mn and from −3.77 to 0.03 for O.", "The remaining notes are on the crystal's structure and ground state.", "Another structure of this formula, one from the Materials Project in space group Fddd too but with its atoms arranged differently, lies 34 meV per atom below the crystal.", "In its magnetic order, a distortion strains the crystal by up to 0.2% and shifts atoms by up to 0.07 Å, which is averaged out in the structure that is given.", "Without a U, the gap in r²SCAN of a compound with moments on an open d shell can be several times too narrow."]}, "run_times": {"this_property": ["r²SCAN finite-difference Γ-point phonons with their ground state (44 atoms, 40 k-points, spin-polarised): 21 min on 16 vCPUs (AMD EPYC).", "r²SCAN single point with Berry-phase polarisation, 34 runs (44 atoms, 112 k-points, spin-polarised): 38 s to 3.5 min each on 16 vCPUs (AMD EPYC), summing to 93 min.", "HSE06 single point (44 atoms, 12 k-points, spin-polarised): 72 s on 16 vCPUs (AMD EPYC).", "HSE06 DFPT permittivity and Born charges with their ground state (44 atoms, 12 k-points, further k-points of its own for the field's response, spin-polarised): 15 min on 32 vCPUs (AMD EPYC).", "Together these used 39 vCPU-hours."]}}